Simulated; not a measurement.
{"formula": "Cs2NaLaCl6", "space_group": "Fm-3m", "property": "spin–orbit splittings at the band edges", "method": {"name": "r²SCAN with spin–orbit coupling", "program": "dft", "known_error": "In our tests on 11 semiconductors with no atom heavier than tellurium, r²SCAN's split-off energies were typically 5% under the measured ones (in Carrier and Wei, arXiv:cond-mat/0403409), while its gaps are usually too narrow, and its spin splittings have had only one test against measurement (Sakano et al., arXiv:1205.3005)."}, "notes": ["The bands, and so the gap, were made self-consistent with spin–orbit coupling, with no atom moved.", "The crystal has an inversion, which with time reversal keeps every level twofold, so no band's spins are split.", "The remaining notes are on the crystal's structure and ground state.", "The gap of a halide in r²SCAN+rVV10 is typically 25 to 35% too narrow, by our tests."], "structure": {"cell": {"a": 10.897}, "sites": [["Cs", "8c", 0.25, 0.25, 0.25], ["Na", "4a", 0, 0, 0], ["La", "4b", 0.5, 0.5, 0.5], ["Cl", "24e", 0.2471, 0, 0]], "relaxed_in": "r²SCAN+rVV10", "starting_structure": "a calculated one from the Materials Project"}, "values": {"r²SCAN_gap_without_the_coupling_eV": 5.39, "r²SCAN_gap_with_the_coupling_eV": 5.31, "valence_top_at": "Γ", "conduction_bottom_at": "Γ", "valence_spin_splitting_meV": 0, "valence_spin_splitting_coefficient_α_eV_Å": 0, "conduction_spin_splitting_meV": 0, "conduction_spin_splitting_coefficient_α_eV_Å": 0}, "ground_state": {"method": "r²SCAN+rVV10", "program": "dft", "energy_above_hull_meV_per_atom": 17, "magnetic_order": "none"}, "notes_on_the_results": {"notes": ["Without the coupling, the valence edge at Γ is a threefold level. With it, the second pair of levels there lies under 1 meV lower than the first, and the third 62 meV lower. The closest fit to one threefold level has a split-off energy of 62 meV. That doesn't count as a value, since without the coupling another level lies only 237 meV beyond it, and may be among those pairs.", "Without the coupling, the conduction edge isn't a threefold level that lies clear of the other bands, so it gets no split-off energy."]}, "run_times": {"this_property": ["r²SCAN single point, 2 runs (10 atoms): 5 s (3×3×3 k-mesh) and 7 s (5×5×5 k-mesh) on 4 vCPUs (AMD EPYC).", "r²SCAN single point with band energies, 2 runs (10 atoms, 3×3×3 k-mesh): 7 s (bands at 2 k-points) and 10 s (bands at 20 k-points) on 4 vCPUs (AMD EPYC).", "r²SCAN+SOC single point with band energies (10 atoms, 3×3×3 k-mesh, with a search for the band edges over many further k-points): 8 s on 16 vCPUs (AMD EPYC).", "Together these used 4.1 vCPU-minutes."]}}